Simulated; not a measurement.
{"formula": "La2W2Si2C", "space_group": "C2/m", "property": "surface energy and work function", "of": {"face": "(2 0 -1)", "terminations": ["C, with La at 0.82 Å beneath it as cut", "La, with W at 1.04 Å beneath it as cut"]}, "method": {"name": "r²SCAN on a slab", "program": "dft", "known_error": "In our r²SCAN tests, work functions were 0.2 eV too low on average and up to 0.7 (37 faces of 16 crystals), and five elements' mean surface energies within 21% of measurement; compounds' are untested."}, "notes": ["The surface stress is rough: in our test on one face of a metal, it went from 0.8 to 1.9 N/m with the mesh and the thickness.", "The slab's two sides differ, so its energy and stress are their means, and any pair of numbers is in the order of the terminations.", "The slab is bare and stoichiometric. A learned potential (PET-OMat) chose its cut and starting positions, from which r²SCAN relaxed it, with its middle held. A reconstruction may have been missed, and no other thickness was tried.", "The values leave out spin–orbit coupling."], "values": {"mean_surface_energy_J_per_m2": 1.77, "work_function_eV": [3.08, 2.37], "mean_tensile_surface_stress_averaged_over_directions_N_per_m": 0.8, "outer_atoms_move_out_from_slab_middle_A": [{"C": -0.43}, {"La": -0.12}]}, "structure": {"cell": {"a": 11.303, "b": 3.997, "c": 7.497, "beta": 126.32}, "sites": [["La", "4i", 0.4217, 0, 0.6953], ["W", "4i", 0.2053, 0, 0.0752], ["Si", "4i", 0.1382, 0, 0.6827], ["C", "2a", 0, 0, 0]], "relaxed_in": "r²SCAN", "starting_structure": "a calculated one from the Alexandria database", "slab": {"atoms": 21, "thickness_A": 16.6, "surface_cell": {"a": 4.0, "b": 6.48, "gamma": 72.0}}}, "ground_state": {"method": "r²SCAN", "program": "dft", "energy_above_hull_meV_per_atom": 12, "magnetic_order": "none"}, "notes_on_the_results": {"notes": ["The cut breaks 16.2 La–W (3.46 Å), 12.2 La–La (3.76 to 3.80 Å), 8.1 La–C (2.76 Å), 8.1 La–Si (3.15 Å) and 4.1 W–C (2.04 Å) bonds per nm², for the two new faces together.", "Another cut of this face gives 1.72 J/m²."]}, "run_times": {"this_property": ["The learned potential PET-OMat, first guess at the structure, which DFT may not use (7 atoms): 7 s on 4 vCPUs (AMD EPYC).", "The learned potential PET-OMat, screening and relaxations of candidate slabs, 3 runs (at most 112 atoms): from 40 s (1 face) to 1.8 min (14 faces) on 16 vCPUs, summing to 3.2 min.", "r²SCAN relaxation in a fixed cell, 6 runs (cell with vacuum): from 33 s (21 atoms, 50 k-points, 7 steps) to 2.1 min (42 atoms, 25 k-points, 6 steps) on 16 vCPUs, summing to 8.2 min.", "r²SCAN single point, 12 runs: from 29 s (14 atoms, 840 k-points) to 1.9 min (42 atoms, 63 k-points, cell with vacuum) on 16 vCPUs, summing to 13 min.", "Together these used 6.4 vCPU-hours.", "These runs were for 6 cuts of its faces together."]}}